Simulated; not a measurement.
{"formula": "K2TeI4Cl2", "space_group": "C2/m", "property": "refractive index and optical absorption", "method": {"name": "r²SCAN+rVV10 by independent particles, moved to HSE06's gap, without excitons, local fields, phonons or spin–orbit coupling", "program": "dft", "known_error": "In our tests on 54 crystals with direct gaps over 1.2 eV, it missed the refractive index measured below the gap by 3% on average, while Abbe numbers were about a quarter too high, and absorption near the edge was often only half the measured."}, "notes": ["If p, d or f levels of Te and I form a band edge, spin–orbit coupling mixes them, which can shrink the spread between polarisations.", "The onsets share the error of HSE06's gap. In our tests on 150 semiconductors to which it gave 1 to 4 eV, HSE06 missed the measured gap by 0.3 eV on average, and was up to about 1 eV too narrow in ionic ones.", "Coordinates of k are in the reciprocal axes of the conventional cell.", "The remaining notes are on the crystal's structure and ground state.", "The gap of a halide in r²SCAN+rVV10 is typically 25 to 35% too narrow, by our tests.", "With spin–orbit coupling a gap in r²SCAN+rVV10 is usually too narrow, so it needn't be nearer the real one than the gap without."], "caution": "Some of these results are doubtful; see the notes after them.", "structure": {"cell": {"a": 13.03, "b": 8.097, "c": 8.088, "beta": 128.96}, "sites": [["K", "4i", 0.2504, 0, 0.7921], ["Te", "2a", 0, 0, 0], ["I", "8j", 0.0388, 0.2556, 0.2923], ["Cl", "4i", 0.2461, 0, 0.1802]], "relaxed_in": "r²SCAN+rVV10", "starting_structure": "a calculated one, made by putting other elements into a structure from the Materials Project or the Crystallography Open Database and relaxing it with the learned potential PET-OMat"}, "values": {"refractive_index_at_long_wavelengths": 2.38, "electronic_permittivity": 5.68, "refractive_index_at_589_nm": 2.84, "refractive_index_at_589_nm_by_polarisation": {"nearly perpendicular to the bc plane": 2.22, "at 8° from c": 3.02, "along b": 3.17}, "birefringence_at_long_wavelengths": 0.454, "birefringence_at_589_nm": 0.95, "abbe_number": null, "onset_of_direct_absorption_at_1_per_μm_eV": 2.4, "onset_above_band_gap_eV": 0.38, "onset_of_direct_absorption_at_10_per_μm_eV": 2.52, "direct_absorption_at_589_nm_per_μm": 0, "efficiency_of_an_ideal_solar_cell_0.5_μm_thick_by_direct_absorption_percent": 11.8}, "ground_state": {"method": "r²SCAN+rVV10", "program": "dft", "energy_above_hull_meV_per_atom": 33, "magnetic_order": "none"}, "notes_on_the_results": {"notes": ["Every transition is moved up by 0.37 eV, which makes the least direct gap 2.38 eV, as in HSE06. The band gap in HSE06 is 2.02 eV, and without phonons nothing is absorbed between the two.", "The transition across r²SCAN+rVV10's least direct gap, at the zone-boundary point k = (1, 0, −0.5), is allowed: its Kane energy 2|p|²/m is 1.84 eV, as a mean over polarisations. Another strong transition lies only 0.05 eV higher, and isn't counted.", "Some polarisation reaches 1 per μm at 2.38 eV, and at 2.68 eV all of them do, a spread of 0.30 eV. The first polarisation lies along c and the last nearly perpendicular to the bc plane, 84° apart.", "Up to 9 eV, the mean ε₂, smoothed by 0.1 eV, has peaks of 8.9 at 2.8 eV, 7.6 at 3.8 eV, 2.6 at 5.9 eV and 5.4 at 8.1 eV.", "The mean index rises by 0.9943 from 656 to 486 nm, for an Abbe number of 1.9, which doesn't count, since the crystal absorbs at or near those wavelengths.", "Sunlight (AM1.5G) offers 14.2 mA/cm² above the band gap of 2.02 eV, of which a film 500 nm thick on a mirror, with no reflection at its front, absorbs 7.5 by direct transitions. With only the radiative loss of a perfect absorber with that gap, a film's efficiency would be 11.8%. With so indirect a gap a real film also absorbs with a phonon's help, as silicon does, and could be far more efficient.", "Spin–orbit coupling, which is left out, narrows the least direct gap by 0.27 eV, and may move the onsets by as much."]}, "run_times": {"this_property": ["HSE06 single point with band energies (9 atoms, 3×3×3 k-mesh, bands at 6 k-points): 31 s on 16 vCPUs (Intel Xeon).", "r²SCAN+rVV10 single point with independent-particle optics (9 atoms, 60 k-points, 115 bands, k·p interpolation between the k-points): 73 s on 4 vCPUs (Intel Xeon).", "r²SCAN+rVV10 single point with independent-particle optics (9 atoms, 60 k-points, 1 k-point for the optics, 20 empty bands): 37 s on 4 vCPUs (Intel Xeon).", "Together these used 16 vCPU-minutes."]}}